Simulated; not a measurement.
{"formula": "Sr2ZnWO6", "space_group": "I4/m", "property": "Seebeck coefficient against doping and temperature", "of": {"carriers": "holes"}, "method": {"name": "Boltzmann equation at a constant relaxation time, on HSE06's bands with spin–orbit coupling", "program": "The DFT code and BoltzTraP2 26.3.1", "known_error": "In our only tests with gaps over 1 eV in r²SCAN, on three oxides and TiCoSb, whose gaps reach 2.2 eV, it fell short of all 14 measured coefficients, typically by a third. Our tests had bands that were fitted to HSE06's levels at fewer k-points."}, "notes": ["Each mass is that of one parabolic band with as many holes and the same conductivity or Seebeck coefficient.", "The values without an axis are for grains of all orientations side by side.", "While one sign of carrier conducts, the coefficient depends on how the relaxation time changes with energy, and not on its length. The second set of values has scattering in proportion to the density of states, which in doped crystals missed measurements by more, nearly always falling short, and sometimes had the wrong sign.", "Doping only moves the Fermi level in the static crystal's bands, which is crude at 10²¹ per cm³. Phonon drag and polarons are left out, and whether the crystal can be so doped or so heated isn't calculated.", "The remaining notes are on the crystal's structure and ground state.", "In a wide-gap oxide of Ti, V, Nb, Ta, Mo or W, the gap in r²SCAN is typically 0 to 15% below the measured edge of absorption, by our tests."], "caution": "Some of these results are doubtful; see the notes after them.", "values": {"net_doping_per_cm3": [1e+18, 1e+19, 1e+20, 1e+21], "seebeck_coefficient_microvolt_per_K": {"300 K": [674, 476, 288, 136], "600 K": [787, 588, 392, 204], "900 K": [838, 639, 441, 247]}, "seebeck_coefficient_with_scattering_by_density_of_states_microvolt_per_K": {"300 K": [567, 370, 182, 59], "600 K": [694, 496, 300, 126], "900 K": [762, 564, 367, 178]}, "seebeck_coefficient_by_axis_microvolt_per_K": {"a": {"300 K": [669, 472, 282, 124], "600 K": [777, 578, 381, 194], "900 K": [829, 631, 433, 239]}, "c": {"300 K": [686, 489, 304, 166], "600 K": [809, 611, 414, 224], "900 K": [854, 655, 457, 261]}}, "conductivity_over_relaxation_time_1e18_per_ohm_m_s": {"300 K": [0.024, 0.24, 2.3, 20], "600 K": [0.017, 0.17, 1.7, 16], "900 K": [0.013, 0.13, 1.3, 12]}, "conductivity_over_relaxation_time_by_axis_1e18_per_ohm_m_s": {"a": {"300 K": [0.026, 0.26, 2.6, 21], "600 K": [0.018, 0.18, 1.8, 16], "900 K": [0.013, 0.13, 1.3, 12]}, "c": {"300 K": [0.019, 0.18, 1.8, 17], "600 K": [0.016, 0.16, 1.6, 15], "900 K": [0.013, 0.13, 1.3, 13]}}, "fermi_level_below_the_valence_band_top_eV": {"300 K": [-0.13, -0.07, -0.01, 0.08], "600 K": [-0.34, -0.22, -0.1, 0.03], "900 K": [-0.57, -0.4, -0.22, -0.03]}, "conductivity_mass_in_electron_masses": {"300 K": [1.2, 1.2, 1.2, 1.4], "600 K": [1.6, 1.6, 1.7, 1.8], "900 K": [2.2, 2.2, 2.2, 2.3]}, "seebeck_mass_in_electron_masses": {"300 K": [4.0, 4.1, 4.3, 5.3], "600 K": [4.8, 4.8, 4.9, 5.0], "900 K": [4.8, 4.8, 4.8, 4.7]}, "highest_power_factor_over_relaxation_time_1e10_W_per_m_K2_s": {"300 K": 37, "600 K": 64, "900 K": 73}, "doping_at_that_power_factor_per_cm3": {"300 K": 1e+21, "600 K": 1e+21, "900 K": 1e+21}, "seebeck_coefficient_at_that_power_factor_microvolt_per_K": {"300 K": 136, "600 K": 204, "900 K": 247}, "gap_of_these_bands_eV": 4.51}, "structure": {"cell": {"a": 5.575, "c": 8.031}, "sites": [["Sr", "4d", 0, 0.5, 0.25], ["Zn", "2a", 0, 0, 0], ["W", "2b", 0, 0, 0.5], ["O", "4e", 0, 0, 0.2609], ["O", "8h", 0.2187, 0.3024, 0]], "relaxed_in": "r²SCAN", "starting_structure": "a calculated one from the Materials Project"}, "ground_state": {"method": "r²SCAN", "program": "dft", "energy_above_hull_meV_per_atom": 0, "magnetic_order": "none"}, "notes_on_the_results": {"notes": ["HSE06's levels were calculated at every k-point. A rough fit to them, from r²SCAN's bands, served only to choose the first of those k-points.", "The bands have a gap of 4.51 eV, against a gap of 3.33 eV in r²SCAN with spin–orbit coupling.", "Within 0.3 eV of their top, the valence bands have maxima at the zone-boundary point k = (0.5, 0, 0.5) (4 valleys), at Γ (one valley, shared by 2 bands, 0.18 eV lower), at the zone-boundary point k = (0.5, 0, 0.5) (4 valleys, 0.18 eV lower) and at a point near k = (0.31, 0.11, 0.01) (4 valleys, 0.25 eV lower). Here k is in the reciprocal axes of the conventional cell. Valleys with a barrier of under 15 meV between them count as one. Where two bands cross, the interpolation can make the crossing look like a valley.", "The sums count the calculated bands' states within 1.2 eV of the band edges, with BoltzTraP2's limit on the Fermi function's argument (fd._FD_XMAX) set to 60. For the second set, our script finds the mean squared velocity at each energy in bins of 0.005 meV, on up to eight randomly shifted k-meshes.", "BoltzTraP2 interpolated the bands from 358 k-points that symmetry leaves distinct, and misses further points near the edges by about 1 meV. As a check, the sums were repeated with those further points in the interpolation, with other random shifts. That changes the given tables of Seebeck coefficients and conductivities by 1% or less, with a coefficient's size taken as at least 86 μV/K and at most 500.", "The highest power factor is sought among the dopings of 10¹⁷ to 10²¹ per cm³ that give the coefficient the carriers' own sign, and leave the Fermi level within 0.5 eV of the gap. At 300, 600 and 900 K it is still rising at one of those limits."]}, "run_times": {"this_property": ["r²SCAN+SOC single point with band energies, 4 runs (10 atoms, 4×4×4 k-mesh): from 10 s (bands at 48 k-points) to 26 s (bands at 139 k-points) on 16 vCPUs (AMD EPYC), summing to 80 s.", "r²SCAN+SOC single point with band energies, 2 runs (10 atoms, 4×4×4 k-mesh): 13 s (bands at 14 k-points) and 14 s (bands at 12 k-points) on 4 vCPUs (AMD EPYC).", "Gaussian-process model of a hybrid's correction to the bands, 4 runs: 2 s each on 4 vCPUs, summing to 8 s.", "HSE06+SOC single point with band energies, 6 runs (10 atoms, 4×4×4 k-mesh, light settings): from 62 s (bands at 12 k-points) to 5.5 min (bands at 138 k-points) on 16 vCPUs, summing to 18 min.", "BoltzTraP2, band interpolation and Boltzmann transport, 2 runs (10 atoms, 10 bands): 19 s (398 irreducible k-points) and 21 s (358 irreducible k-points) on 4 vCPUs (AMD EPYC).", "BoltzTraP2, band interpolation and search for valleys (10 atoms, 10 bands, 358 irreducible k-points): 3 s on 4 vCPUs (AMD EPYC).", "Together these used 5.3 vCPU-hours."]}}